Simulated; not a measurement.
{"formula": "Y2Ni3PdSi4", "space_group": "P-4m2", "property": "orbital make-up of the electronic states", "method": {"name": "r²SCAN, with Löwdin's projections of the states", "program": "our DFT code", "known_error": "In our tests on 61 crystals, our DFT code and VASP agreed within 0.05 eV on a centre and 1 point on a share nine times in ten, but another choice of orbitals often changes a share by 10 to 60% of itself, and typically moves a centre by 0.1 eV, or by 0.3 for an early metal's d and 0.7 for a metal's p."}, "notes": ["Our DFT code projects the states on free atoms' orbitals, made orthogonal by Löwdin's method, and our own script averages over energy, so counts and shares are approximate.", "A shell's centre is the mean energy of the middle 80% of its filled states, over all its element's atoms, and its marks are the means around their 10% and 90% points. Its count includes its share of the bonds, so a formally empty shell has one too.", "Energies are from the Fermi level, and states are counted down to −12 eV, or −17 for Y 4d and Si 3p. A shell may have gaps between its marks, so its centre is a mean and needn't be a level. Weight in a distant band can pull a mark far out, and the centre too.", "Densities of states are of both spins, and are converged to about 5%, except beside narrow peaks and in dips. Those at the Fermi level are averaged over about 0.1 eV, so beside a steep edge they take in its tail.", "The rest of the states lies in shells that aren't named, such as most elements' outer s, or in no orbital, as between the atoms. Most metals' empty p shells aren't projected on, so their neighbours' counts and shares take in part of that weight.", "The d shell of Y is wide enough to take in part of the neighbours' states, so its weight in the filled states and at the Fermi level can be too high."], "values": {"filled_shells": {"Y 4d": {"electrons_per_atom": 2.3, "centre_eV": -2.88, "lower_mark_eV": -8.0, "upper_mark_eV": -0.4}, "Ni 3d": {"electrons_per_atom": 8.9, "centre_eV": -2.44, "lower_mark_eV": -4.1, "upper_mark_eV": -1.2}, "Pd 4d": {"electrons_per_atom": 9.2, "centre_eV": -4.29, "lower_mark_eV": -5.9, "upper_mark_eV": -2.1}, "Si 3p": {"electrons_per_atom": 3.0, "centre_eV": -3.67, "lower_mark_eV": -6.8, "upper_mark_eV": -0.8}}, "states_at_the_fermi_level_per_eV_per_atom": 0.46, "mean_states_per_eV_per_atom_in_ranges_from_the_fermi_level": {"−1.5 to 0 eV": 0.6, "−0.3 to 0 eV": 0.58, "0 to 0.3 eV": 0.42, "0 to 1.5 eV": 0.34}, "shares_at_the_fermi_level_percent": {"Ni 3d": 31, "Si 3p": 27, "Y 4d": 25, "Pd 4d": 8, "the rest": 9}, "states_at_the_fermi_level_per_eV_per_atom_of_its_element": {"Y 4d": 0.57, "Ni 3d": 0.48, "Pd 4d": 0.38, "Si 3p": 0.32}}, "structure": {"cell": {"a": 3.974, "c": 9.618}, "sites": [["Y", "2g", 0, 0.5, 0.2577], ["Ni", "1a", 0, 0, 0], ["Ni", "2g", 0, 0.5, 0.6214], ["Pd", "1b", 0.5, 0.5, 0], ["Si", "1c", 0.5, 0.5, 0.5], ["Si", "1d", 0, 0, 0.5], ["Si", "2g", 0, 0.5, 0.8601]], "relaxed_in": "r²SCAN", "starting_structure": "a calculated one from the Alexandria database"}, "ground_state": {"method": "r²SCAN", "program": "our DFT code", "energy_above_hull_meV_per_atom": 11, "magnetic_order": "none"}, "notes_on_the_results": {"notes": ["Within 1.5 eV of the Fermi level the density of states, per eV and atom and averaged over about 0.1 eV, is highest (0.77) at −1.15 eV. Within 1.5 eV of the Fermi level it is lowest (0.29) at the upper end of that range."]}, "run_times": {"this_property": ["Our DFT code, r²SCAN single point with density of states (10 atoms, 324 k-points, 2,023-point k-mesh for the density of states): 24 s on 16 vCPUs (AMD EPYC)."]}}